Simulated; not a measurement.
{"formula": "CrRh4Ir", "space_group": "Cmmm", "property": "magnetocrystalline anisotropy and orbital moments", "method": {"name": "r²SCAN with spin–orbit coupling, in the projected form, by second variation, summed by tetrahedra", "program": "dft", "known_error": "On 20 ferromagnetic metals in our tests, given their measured structures and orders, it had the measured easy direction for 16 and the anisotropy constant within a factor of two for 10, but another order can reverse its sign. r²SCAN has no unique form for spins that can tilt. On 60 random magnets with small cells, in the DFT code but with smearing, older PAW data and coarser k-meshes, the spin–orbit part in its multicollinear form, which we trust less, differed from the projected form's by a median of 21%, and had the other sign for 6. In the projected form, second variation came within 10% of self-consistent runs for 56 of the 58 of those that had both."}, "notes": ["With so heavy an element, second variation can be a third off a self-consistent result.", "The anisotropy is for 0 K, and includes the dipolar energy. We haven't tested the orbital moments against measurements.", "An element's sites are numbered as they come in the structure.", "The remaining notes are on the crystal's structure and ground state.", "r²SCAN can give a metal moments that are too large, or that the real one lacks, and can choose the wrong order."], "structure": {"cell": {"a": 3.79, "b": 11.401, "c": 3.789}, "sites": [["Cr", "2a", 0, 0, 0], ["Rh", "4i", 0, 0.3365, 0], ["Rh", "4j", 0, 0.1641, 0.5], ["Ir", "2c", 0.5, 0, 0.5]], "relaxed_in": "r²SCAN", "starting_structure": "a calculated one from the Alexandria database"}, "values": {"anisotropy_constant_MJ_per_m3": 1.57, "anisotropy_energy_meV_per_magnetic_atom": 0.8, "easy_axis": "b", "hard_axis": "c", "direction_is_clear_of_the_k_point_error": true, "spin_magnetisation_T": 0.13, "orbital_moments_μB": {"spins along b": {"Cr": 0.045, "Rh1": 0.03, "Rh2": 0.026, "Ir": 0.097}, "spins along a": {"Cr": 0.019, "Rh1": 0.036, "Rh2": 0.037, "Ir": 0.055}}}, "ground_state": {"method": "r²SCAN", "program": "dft", "energy_above_hull_meV_per_atom": 0, "magnetic_order": "ferromagnetic"}, "notes_on_the_results": {"notes": ["Spin–orbit coupling is added to the collinear state by second variation. In r²SCAN the spin moments within atomic spheres are Cr 2.45, Rh1 −0.34, Rh2 −0.35, Ir −0.27 μB. The magnetic atoms are taken to be those of Cr.", "The easiest direction is b. Spins along a cost 0.80 meV per magnetic atom more, and along c, the hardest, 3.10. The barrier between the first two is K = 1.57 MJ/m³, to within about 0.13 from the k-points and how they are summed.", "In meV per magnetic atom, the energy along a less that along b is made of +0.84 from spin–orbit coupling in second variation with smearing, −0.02 from removing the smearing and −0.02 from the dipolar fields between the atoms (without a sample's shape). Half the change in each element's spin–orbit energy is Cr −0.17, Rh +0.88, Ir +0.28. That splits what two elements cause together equally between them, and would add up to the first part if second order were exact.", "Orbital moments are means over a site's atoms, projected on orthogonalised (Löwdin) atomic orbitals, in second variation, and positive where parallel to the atom's spin.", "The anisotropy field 2|K|/M would be 29.5 T and the hardness 10.51, but no field, magnetic hardness or energy product is given as a value where μ₀M is under 0.2 T.", "The dipolar part is summed over the spin density of the run without spin–orbit coupling. It leaves out each atom's field on itself, taking an atom to be all the points that lie nearest to it.", "In its projected form, r²SCAN sees the spin density only along the direction that is being tested, so a tilt of the spins away from that direction has no exchange field.", "The finest k-mesh has 16,200 points. The directions' energies are summed on it by tetrahedra, which have no smearing but converge more slowly with the k-mesh. The density, the spin and orbital moments and the elements' shares have a Gaussian smearing of 0.1 eV. The PAW data and the cutoff, of 627 eV, are the defaults of the DFT code."]}, "run_times": {"this_property": ["r²SCAN single point (6 atoms, 600 k-points, spin-polarised): 50 s on 4 vCPUs (Intel Xeon).", "NumPy and SciPy, dipolar sum over the spin density: 6 s on 4 vCPUs (Intel Xeon).", "r²SCAN single point with force-theorem magnetic anisotropy, continued from the converged state, 2 runs (6 atoms, 600 k-points, spin-polarised): 5.2 min (4,800-point k-mesh for the non-self-consistent bands) and 15 min (16,200-point k-mesh for the non-self-consistent bands) on 4 vCPUs (Intel Xeon).", "Together these used 85 vCPU-minutes."]}}